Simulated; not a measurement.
{"formula": "Mn4Ni15In", "space_group": "P4/mmm", "property": "electric field gradients and quadrupole couplings", "method": {"name": "r²SCAN", "program": "our DFT code", "known_error": "In our tests on 74 crystals, none a known magnet or with a U, 83 quadrupole couplings lay typically 10% from the measured ones, but small ones can be far off, and in four salts with nearly degenerate d orbitals Fe's Mössbauer splittings were mostly 1.6 to 3 times too large."}, "notes": ["The gradients are for atoms at rest. Vzz is the tensor's principal value of largest size. A coupling is the size of eQVzz/h, for the isotope's tabulated quadrupole moment Q (Stone, IAEA, INDC(NDS)-0833, 2021). A site's number counts its element's sites in the structure's order.", "Spin–orbit coupling is left out, which can move the gradients at and beside In. In our tests it moved some heavy elements' by next to nothing, and Bi's in Bi₂Se₃ by over half.", "The gradients are those of the magnetic state, whose order, uneven filling of the orbitals or slight distortion can give a site a gradient or an asymmetry that the structure's symmetry forbids. Where it makes a site's atoms differ, the largest is given. An NQR line leaves out the hyperfine field of that order, which would split it.", "The remaining notes are on the crystal's structure and ground state.", "r²SCAN can give a metal moments that are too large, or that the real one lacks, and can choose the wrong order."], "caution": "Some of these results are doubtful; see the notes after them.", "values": {"sites": {"Mn1": {"Vzz_1e21_V_per_m2": -0.17, "asymmetry": 0.0, "isotope": "55Mn", "quadrupole_coupling_size_MHz": 1.32, "highest_NQR_line_MHz": 0.395}, "Mn2": {"Vzz_1e21_V_per_m2": -0.02}, "Ni1": {"Vzz_1e21_V_per_m2": -0.4, "asymmetry": 0.0, "isotope": "61Ni", "quadrupole_coupling_size_MHz": 1.58, "highest_NQR_line_MHz": 0.791}, "Ni2": {"Vzz_1e21_V_per_m2": 1.05, "asymmetry": 0.55, "isotope": "61Ni", "quadrupole_coupling_size_MHz": 4.12, "highest_NQR_line_MHz": 2.16}, "Ni3": {"Vzz_1e21_V_per_m2": 0.85, "asymmetry": 0.0, "isotope": "61Ni", "quadrupole_coupling_size_MHz": 3.31, "highest_NQR_line_MHz": 1.66}, "Ni4": {"Vzz_1e21_V_per_m2": 1.09, "asymmetry": 0.0, "isotope": "61Ni", "quadrupole_coupling_size_MHz": 4.26, "highest_NQR_line_MHz": 2.13}, "Ni5": {"Vzz_1e21_V_per_m2": -0.53, "asymmetry": 0.07, "isotope": "61Ni", "quadrupole_coupling_size_MHz": 2.09, "highest_NQR_line_MHz": 1.04}, "Ni6": {"Vzz_1e21_V_per_m2": 1.09, "asymmetry": 0.58, "isotope": "61Ni", "quadrupole_coupling_size_MHz": 4.27, "highest_NQR_line_MHz": 2.25}, "In": {"Vzz_1e21_V_per_m2": 1.08, "asymmetry": 0.0, "Vzz_axis": "along c", "isotope": "115In", "quadrupole_coupling_size_MHz": 20.1, "highest_NQR_line_MHz": 3.35}}}, "structure": {"cell": {"a": 3.585, "c": 17.846}, "sites": [["Mn", "2g", 0, 0, 0.2054], ["Mn", "2g", 0, 0, 0.4019], ["Ni", "1c", 0.5, 0.5, 0], ["Ni", "2e", 0, 0.5, 0.5], ["Ni", "2h", 0.5, 0.5, 0.2049], ["Ni", "2h", 0.5, 0.5, 0.4017], ["Ni", "4i", 0, 0.5, 0.1079], ["Ni", "4i", 0, 0.5, 0.3036], ["In", "1a", 0, 0, 0]], "relaxed_in": "r²SCAN", "starting_structure": "a calculated one from the Alexandria database"}, "ground_state": {"method": "r²SCAN", "program": "our DFT code", "energy_above_hull_meV_per_atom": 20, "magnetic_order": "ferromagnetic", "kind_of_order_is_decided_in_this_method": false}, "notes_on_the_results": {"notes": ["By Löwdin's projections, In's p orbital along the axis of Vzz holds 0.94 electrons, and the two across it 0.87 each on average. These counts move charge from anions to cations, so they compare only between sites with like neighbours, and to about 0.03 electron. In our tests an imbalance of under 0.2 electron followed the gradient poorly.", "The gradient at Ni1, Ni2, Ni3, Ni4, Ni5 and Ni6 is less sure than the known error says. In our repeats of gradients over 0.3 × 10²¹ V/m² that passed our other checks, our DFT code's and VASP's sizes differed by over a quarter at 17 of 48 sites of Ni and 12 of 44 of Ir, against 4% of all others.", "At Mn1, Mn2, Ni1, Ni2, Ni3, Ni4, Ni5 and Ni6, a coarser mesh of k-points may change the gradient by up to a quarter, or by 0.04 × 10²¹ V/m² where it is small.", "At Mn2 the asymmetry comes out as 0.00, and 55Mn's coupling and highest NQR line as 0.166 and 0.05 MHz. Only Vzz is given as a value, and it shows only that the gradient is near zero, since in a metal so small a one may be mostly the k-mesh's noise.", "The remaining notes are on the crystal's structure and ground state.", "The magnetic order is undecided, since the lowest states are too close to rank with confidence."]}, "run_times": {"this_property": ["Our DFT code, r²SCAN single point with electric field gradients, 2 runs (20 atoms, spin-polarised): 55 s (392 k-points) and 4.6 min (800 k-points) on 16 vCPUs.", "Our DFT code, r²SCAN single point (20 atoms, 968 k-points, spin-polarised): 4.9 min on 16 vCPUs (Intel Xeon).", "Together these used 2.8 vCPU-hours."]}}